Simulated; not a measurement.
{"material": "amorphous SiO₂/largely crystalline HfO₂ with an oxide layer of 75% Ce and 25% Tc", "family": "dipole layers between amorphous silica and largely crystalline hafnia", "design": {"dopant": "Ce", "codopant": "Tc", "share": 25}, "added_cations_1e14_per_cm2": {"Ce": 5.44, "Tc": 1.81}, "method": "Learned potentials made this structure. NEP89 quenched the two films, and PET-MAD relaxed them, and then, with every mass set to 25 u, melted the middle of the stack at 5000 K, held it at 3200 K for 4.5 ps, cooled it to 1400 K in 9 ps and then to 100 K, and relaxed it. r²SCAN at 500 eV (PAW, Γ point, dipole correction) then relaxed it for up to 12 steps, towards 0.12 eV/Å. Atoms tagged 0 stayed where the potentials put them, and those tagged 2 moved as one body. The undoped stacks' and crystalline oxides' values were calculated beforehand in the DFT code, with the same PAW files. A threshold shift is the vacuum step of a blank, which is the same stack with a layer of HfO₂, less this stack's. In trials with Tc alone, no chain of bonds joined the silica to the hafnia in 8 of 11 cells. The shift of such a cell is that of two separate faces with the oxide between them, and not of a bonded gate stack.", "check_against_measurements": "This method missed its check: for six elements, differences between mean shifts were 0.32 V off, where 0.25 was allowed and predicting no change gives 0.44. That supports a large change's direction, and not its size. The other quantities are unchecked. No measured shift was compared for Ce. No measured shift was compared for Tc.", "limits": "There is no silicon channel, gate metal or fixed charge, and the layer was put at the interface by hand. The potentials have no explicit long-range electrostatics. PET-MAD's energies favour large dipoles more than r²SCAN's do, so it probably exaggerates differences between layers. The slab's free faces can set its gap. The melt's height is fixed by an assumed volume for each oxide, which the added thickness mostly repeats.", "note": "This is one small glass. Its step scatters from glass to glass by 0.6 to 1.2 V, depending on the layer, so only the mean of many is a prediction. A state's shares are as the DFT code divides it among the atoms, and another division would give other shares.", "zero_of_the_shifts": "The blank only adds HfO₂ to HfO₂, which should shift nothing, yet its vacuum step lies 0.26 ± 0.05 V from that of the stack with no layer, for an unknown cause. So the zero of these shifts is unsure by about that much, and those from the blank were mostly more negative than the measured ones.", "threshold_shift_of_all_cells_V": {"mean": -0.52, "standard_error": 0.061, "cells": 114, "mean_from_the_stack_with_no_layer": -0.253}, "r2SCAN": {"vacuum_step_hafnia_less_silica_eV": 0.199, "slab_gap_eV": 0.659, "highest_filled_state_shares": {"O": 0.96, "Si": 0.0, "Hf": 0.04, "Tc": 0.0, "Ce": 0.0}, "lowest_empty_state_shares": {"O": 0.03, "Si": 0.0, "Hf": 0.0, "Tc": 0.0, "Ce": 0.97}, "threshold_shift_V": -1.587, "largest_force_left_eV_per_angstrom": 0.106, "dopants": {"Ce": {"effective_coordination_number": 4.56, "oxygen_bond_angstrom": 2.203, "share_of_its_oxygens_on_Si": 0.08, "share_of_its_oxygens_on_Hf": 0.83}, "Tc": {"effective_coordination_number": 4.06, "oxygen_bond_angstrom": 1.733, "share_of_its_oxygens_on_Si": 0.0, "share_of_its_oxygens_on_Hf": 0.5}}, "Si_O_Si_bridges": 43, "oxygens_on_one_Si": 10, "O_O_bonds": 0}, "structure_from_the_learned_potentials": {"cell_angstrom": [10.5, 10.5, 30.0], "elements": "O O O Si O O Si Si O O O O O O Si O O Si Si O O O Si O O Si Si Si Si O O O Si Si O O O O O O O O O Si O Si O O O O O O Si Si Si O Si O Si O Si O O Si O Si Si O O O O O O O Hf O O O Hf O O O Hf O O O O Hf Hf Hf O Hf Hf Hf O Hf Hf O Hf O Hf Hf O O O Hf Hf O O O O O Hf O O O Hf O O O Hf Hf O Hf O Hf Hf O O O O O O O O O Hf O O O O O O O Tc Tc Ce Ce Ce O O O O O O O Ce O Ce O O O O O O O Ce O O O O", "tags": "001010111011001110000110000011110101011110001100110011000111111100001100212122211211121222112121112111212212211112122212222121111112221122221212111111111111111111111111111", "positions_angstrom": [[1.993, 1.491, 8.687], [4.124, 2.274, 7.29], [9.652, 6.869, 11.64], [9.264, 4.665, 5.766], [10.36, 9.391, 12.004], [5.684, 2.677, 5.259], [5.152, 9.177, 9.102], [2.049, 4.853, 10.133], [0.705, 3.57, 14.541], [8.797, 4.752, 7.32], [8.167, 0.858, 9.961], [0.947, 5.587, 9.158], [2.145, 7.383, 7.75], [10.11, 0.345, 8.442], [6.338, 6.381, 9.376], [7.605, 0.25, 12.404], [3.156, 3.777, 9.522], [0.971, 0.713, 7.68], [4.201, 2.12, 5.684], [4.209, 0.537, 5.322], [8.827, 8.846, 5.775], [1.692, 0.133, 16.989], [8.748, 10.239, 8.992], [0.707, 1.694, 6.397], [6.186, 9.282, 5.755], [2.077, 8.446, 6.517], [9.853, 7.606, 6.085], [4.667, 9.713, 6.143], [6.925, 0.715, 10.977], [1.219, 3.62, 20.73], [7.677, 6.64, 10.217], [6.618, 4.951, 8.613], [0.854, 7.152, 8.715], [8.057, 6.332, 11.738], [7.365, 2.613, 7.389], [5.052, 1.037, 13.286], [4.688, 10.034, 7.731], [3.96, 8.5, 10.001], [8.901, 8.903, 9.89], [0.83, 8.119, 9.983], [3.666, 5.977, 15.508], [10.065, 7.369, 7.712], [2.804, 2.816, 5.111], [7.881, 3.848, 8.307], [6.658, 2.354, 11.187], [8.655, 1.249, 13.238], [1.689, 9.894, 7.122], [1.978, 3.761, 7.388], [8.593, 3.456, 9.678], [5.192, 6.232, 10.509], [3.549, 8.567, 5.842], [7.71, 10.076, 7.779], [10.447, 6.837, 17.42], [8.07, 3.199, 11.189], [2.926, 2.761, 8.257], [8.186, 3.61, 5.092], [1.425, 3.113, 6.003], [6.013, 7.825, 8.618], [10.474, 9.428, 13.618], [2.311, 1.327, 12.77], [3.958, 7.181, 10.996], [7.345, 7.029, 12.95], [9.164, 2.407, 12.13], [10.02, 8.312, 10.9], [9.304, 6.249, 5.349], [7.235, 2.443, 5.767], [7.643, 9.903, 6.168], [7.726, 0.898, 5.476], [3.67, 3.528, 13.793], [1.227, 4.056, 11.263], [0.268, 4.088, 5.432], [0.856, 7.983, 5.534], [8.175, 4.868, 24.855], [9.473, 8.462, 21.213], [1.631, 3.115, 24.479], [3.69, 8.803, 15.708], [8.173, 1.368, 24.851], [0.16, 10.116, 23.094], [9.546, 8.365, 23.38], [9.408, 1.72, 16.782], [7.275, 6.317, 19.901], [0.158, 3.117, 23.092], [5.108, 4.79, 16.562], [4.535, 1.171, 21.232], [3.438, 1.248, 15.391], [2.882, 10.123, 22.896], [1.626, 7.785, 20.507], [1.632, 10.116, 24.481], [1.632, 6.614, 24.475], [6.882, 6.616, 24.483], [10.004, 6.326, 18.934], [5.086, 3.045, 20.602], [4.298, 8.368, 23.377], [5.044, 10.107, 19.788], [2.926, 8.368, 24.847], [3.061, 1.715, 17.578], [8.393, 4.76, 19.59], [1.063, 8.059, 17.504], [6.879, 3.115, 24.48], [3.232, 3.544, 16.624], [10.47, 6.838, 20.807], [7.949, 7.188, 14.918], [0.483, 1.367, 24.907], [5.05, 5.54, 18.297], [2.926, 4.865, 24.845], [9.546, 1.366, 23.38], [1.991, 4.743, 15.56], [5.735, 8.37, 24.908], [5.408, 3.115, 23.089], [9.203, 10.278, 18.835], [0.702, 5.568, 16.754], [1.367, 0.957, 21.034], [8.252, 10.075, 20.644], [2.884, 6.618, 22.891], [9.374, 8.597, 14.427], [5.41, 6.618, 23.093], [4.293, 1.365, 23.38], [0.485, 4.869, 24.905], [7.346, 0.1, 16.77], [8.134, 10.116, 22.896], [6.881, 10.116, 24.479], [9.544, 4.866, 23.38], [8.176, 8.366, 24.853], [2.237, 9.564, 21.031], [0.485, 8.363, 24.906], [2.886, 9.034, 17.532], [2.947, 7.593, 14.239], [6.581, 8.915, 20.366], [2.877, 10.25, 19.314], [9.125, 7.395, 16.693], [1.46, 8.979, 14.053], [8.132, 6.616, 22.897], [0.16, 6.615, 23.086], [5.734, 4.866, 24.904], [3.944, 7.654, 12.543], [9.602, 5.051, 21.214], [4.297, 4.866, 23.375], [5.732, 1.365, 24.906], [2.879, 3.112, 22.892], [2.925, 1.368, 24.855], [4.538, 4.854, 21.193], [8.13, 3.12, 22.895], [6.457, 8.506, 15.168], [5.412, 10.117, 23.087], [3.582, 1.816, 13.744], [0.475, 2.238, 20.194], [9.933, 10.222, 16.858], [7.575, 1.89, 18.094], [5.301, 6.78, 20.065], [8.46, 4.27, 17.623], [6.852, 3.486, 19.806], [9.438, 2.841, 19.471], [9.466, 1.192, 21.228], [4.109, 8.753, 21.204], [2.722, 6.158, 10.826], [6.746, 0.815, 19.758], [5.679, 10.287, 15.58], [4.478, 8.328, 18.628], [8.312, 3.826, 15.615], [5.865, 10.233, 10.205], [1.615, 6.055, 13.946], [7.841, 2.064, 14.346], [1.242, 2.003, 18.632], [6.237, 3.051, 16.576], [9.953, 0.491, 13.908], [6.748, 5.568, 15.632], [0.13, 4.737, 12.919], [4.56, 0.254, 17.582], [9.129, 5.459, 14.378], [4.086, 2.594, 19.004], [8.091, 4.681, 11.897]]}, "structure_after_r2SCAN": {"cell_angstrom": [10.5, 10.5, 30.0], "elements": "O O O Si O O Si Si O O O O O O Si O O Si Si O O O Si O O Si Si Si Si O O O Si Si O O O O O O O O O Si O Si O O O O O O Si Si Si O Si O Si O Si O O Si O Si Si O O O O O O O Hf O O O Hf O O O Hf O O O O Hf Hf Hf O Hf Hf Hf O Hf Hf O Hf O Hf Hf O O O Hf Hf O O O O O Hf O O O Hf O O O Hf Hf O Hf O Hf Hf O O O O O O O O O Hf O O O O O O O Tc Tc Ce Ce Ce O O O O O O O Ce O Ce O O O O O O O Ce O O O O", "tags": "001010111011001110000110000011110101011110001100110011000111111100001100212122211211121222112121112111212212211112122212222121111112221122221212111111111111111111111111111", "positions_angstrom": [[1.993, 1.491, 8.687], [4.124, 2.274, 7.29], [9.61, 6.879, 11.649], [9.264, 4.665, 5.766], [10.298, 9.401, 12.019], [5.684, 2.677, 5.259], [5.131, 9.173, 9.105], [2.029, 4.852, 10.147], [0.578, 3.618, 14.618], [8.797, 4.752, 7.32], [8.153, 0.855, 9.964], [0.941, 5.585, 9.155], [2.145, 7.383, 7.75], [10.11, 0.345, 8.442], [6.318, 6.38, 9.373], [7.522, 0.275, 12.403], [3.136, 3.775, 9.527], [0.971, 0.713, 7.68], [4.201, 2.12, 5.684], [4.209, 0.537, 5.322], [8.827, 8.846, 5.775], [1.41, 0.222, 16.997], [8.745, 10.243, 8.994], [0.707, 1.694, 6.397], [6.186, 9.282, 5.755], [2.077, 8.446, 6.517], [9.853, 7.606, 6.085], [4.667, 9.713, 6.143], [6.889, 0.729, 10.957], [0.826, 3.715, 20.808], [7.683, 6.633, 10.172], [6.604, 4.943, 8.614], [0.854, 7.152, 8.715], [8.014, 6.346, 11.708], [7.365, 2.613, 7.389], [4.862, 1.071, 13.369], [4.688, 10.034, 7.731], [3.944, 8.502, 10.016], [8.889, 8.904, 9.883], [0.812, 8.11, 9.995], [3.496, 6.042, 15.537], [10.065, 7.369, 7.712], [2.804, 2.816, 5.111], [7.881, 3.848, 8.307], [6.617, 2.369, 11.146], [8.546, 1.276, 13.254], [1.689, 9.894, 7.122], [1.978, 3.761, 7.388], [8.592, 3.453, 9.678], [5.207, 6.262, 10.551], [3.549, 8.567, 5.842], [7.71, 10.076, 7.779], [10.197, 6.898, 17.469], [8.029, 3.211, 11.18], [2.926, 2.761, 8.257], [8.186, 3.61, 5.092], [1.425, 3.113, 6.003], [5.983, 7.82, 8.611], [10.343, 9.431, 13.642], [2.131, 1.373, 12.833], [3.944, 7.189, 11.021], [7.249, 7.04, 12.888], [9.097, 2.416, 12.147], [9.996, 8.318, 10.906], [9.304, 6.249, 5.349], [7.235, 2.443, 5.767], [7.643, 9.903, 6.168], [7.726, 0.898, 5.476], [3.509, 3.58, 13.846], [1.189, 4.09, 11.29], [0.268, 4.088, 5.432], [0.856, 7.983, 5.534], [7.773, 4.974, 24.906], [9.105, 8.553, 21.257], [1.229, 3.221, 24.53], [3.482, 8.841, 15.772], [7.771, 1.474, 24.902], [-0.243, 10.222, 23.145], [9.144, 8.471, 23.431], [9.099, 1.867, 16.829], [6.986, 6.47, 19.945], [-0.245, 3.223, 23.143], [4.917, 4.849, 16.581], [4.166, 1.26, 21.28], [3.212, 1.327, 15.467], [2.48, 10.229, 22.947], [1.256, 7.951, 20.513], [1.23, 10.222, 24.532], [1.23, 6.72, 24.526], [6.48, 6.721, 24.534], [9.732, 6.437, 18.985], [4.822, 3.134, 20.712], [3.896, 8.474, 23.428], [4.713, 10.227, 19.864], [2.524, 8.474, 24.898], [2.813, 1.813, 17.677], [8.088, 4.912, 19.611], [0.763, 8.162, 17.527], [6.476, 3.221, 24.531], [3.034, 3.635, 16.694], [10.146, 6.946, 20.891], [7.783, 7.197, 14.886], [0.081, 1.473, 24.958], [4.873, 5.638, 18.283], [2.524, 4.971, 24.896], [9.143, 1.472, 23.431], [1.801, 4.832, 15.639], [5.332, 8.476, 24.958], [5.006, 3.221, 23.14], [8.906, 10.432, 18.908], [0.519, 5.642, 16.846], [1.028, 1.064, 21.058], [7.922, 10.176, 20.72], [2.482, 6.723, 22.942], [9.218, 8.589, 14.397], [5.008, 6.724, 23.144], [3.891, 1.471, 23.431], [0.083, 4.975, 24.956], [7.118, 0.17, 16.824], [7.731, 10.222, 22.947], [6.479, 10.222, 24.53], [9.142, 4.972, 23.431], [7.774, 8.472, 24.904], [1.913, 9.697, 21.056], [0.083, 8.469, 24.957], [2.584, 9.118, 17.571], [2.821, 7.613, 14.261], [6.244, 9.025, 20.394], [2.559, 10.387, 19.32], [8.875, 7.343, 16.672], [1.323, 8.981, 14.092], [7.73, 6.722, 22.948], [-0.242, 6.721, 23.136], [5.332, 4.972, 24.955], [3.853, 7.657, 12.572], [9.244, 5.161, 21.252], [3.895, 4.972, 23.426], [5.33, 1.471, 24.957], [2.477, 3.218, 22.943], [2.522, 1.474, 24.906], [4.217, 4.945, 21.212], [7.728, 3.226, 22.946], [6.294, 8.521, 15.174], [5.01, 10.223, 23.138], [3.398, 1.867, 13.815], [0.126, 2.337, 20.215], [9.688, 10.403, 16.937], [7.242, 2.018, 18.198], [5.0, 6.892, 20.116], [8.146, 4.364, 17.659], [6.567, 3.611, 19.87], [9.124, 2.968, 19.459], [9.102, 1.317, 21.256], [3.762, 8.866, 21.243], [2.729, 6.154, 10.808], [6.416, 0.945, 19.862], [5.454, 10.26, 15.706], [4.12, 8.41, 18.688], [8.129, 3.876, 15.638], [5.838, 10.242, 10.187], [1.47, 6.099, 13.98], [7.73, 2.109, 14.34], [0.992, 2.153, 18.67], [6.03, 3.085, 16.605], [9.818, 0.494, 13.94], [6.561, 5.581, 15.584], [0.041, 4.735, 12.943], [4.314, 0.33, 17.642], [8.987, 5.466, 14.357], [3.925, 2.662, 19.042], [8.051, 4.694, 11.873]]}, "run_times": ["melt and quench of 2 cells with the learned potential PET-MAD, 64 runs (171 atoms): 2,659 to 7,281 s each on 4 vCPUs (AMD EPYC, Intel Xeon).", "r²SCAN relaxation, 127 runs (171 atoms): 703 to 15,956 s each on 16 vCPUs (AMD EPYC, Intel Xeon).", "HSE06 single point, 4 runs (171 atoms): 905 to 3,491 s each on 16 vCPUs (AMD EPYC, Intel Xeon).", "r²SCAN relaxation, with no result as it passed its time limit: 21,604 s on 16 vCPUs (AMD EPYC)."]}